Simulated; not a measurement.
{"formula": "FrFe2Cl8", "space_group": "C2/m", "property": "orbital make-up of the electronic states", "method": {"name": "r²SCAN+U+rVV10 (U = 2.5 eV on Fe), with Löwdin's projections of the states", "program": "our DFT code", "known_error": "In our tests on eleven compounds of Cr to Ni, VASP's U, which acts on other orbitals than our DFT code's, gave the d states 1 to 9 points more of the valence edge, in one made the lowest empty state another band's, and moved the d states' centre up by up to 0.4 eV and the anion's p down by up to 0.6 in the five where those were compared, while another choice of orbitals often changes a share by 10 to 60% of itself."}, "notes": ["Our DFT code projects the states on free atoms' orbitals, made orthogonal by Löwdin's method, and our own script averages over energy, so counts and shares are approximate.", "A shell's centre is the mean energy of the middle 80% of its filled states, over all its element's atoms, and its marks are the means around their 10% and 90% points. Its count includes its share of the bonds, so a formally empty shell has one too.", "Energies are from the Fermi level, and states are counted down to −12 eV, or −17 for Cl 3p. A shell may have gaps between its marks, so its centre is a mean and needn't be a level. Weight in a distant band can pull a mark far out, and the centre too.", "The U lowers the filled states of the shell that it acts on and raises the empty ones, so these figures depend on its size.", "Densities of states are of both spins, and are converged to about 5%, except beside narrow peaks and in dips. Those at the Fermi level are averaged over about 0.1 eV, so beside a steep edge they take in its tail.", "The empty d shell of Fr isn't projected on, though those of Ca, Sr and Ba are. So the other atoms' figures take in part of that weight, and can read up to about a fifth higher than they would beside one of those three.", "The rest of the states lies in shells that aren't named, such as most elements' outer s, or in no orbital, as between the atoms. Most metals' empty p shells aren't projected on, so their neighbours' counts and shares take in part of that weight.", "The values leave out spin–orbit coupling.", "The remaining notes are on the crystal's structure and ground state.", "Nearly all the compounds of Fr from which the hull is built are copies of like elements' compounds, so a missing competing phase is likelier than usual.", "r²SCAN+U+rVV10 can choose the wrong magnetic order, or give one to a crystal that really has none."], "caution": "The crystal's structure or ground state is in some doubt; see the notes after the results.", "values": {"filled_shells": {"Fe 3d": {"electrons_per_atom": 5.8, "centre_eV": -5.19, "lower_mark_eV": -6.0, "upper_mark_eV": -1.4}, "Cl 3p": {"electrons_per_atom": 5.5, "centre_eV": -1.45, "lower_mark_eV": -3.3, "upper_mark_eV": -0.4}}, "states_at_the_fermi_level_per_eV_per_atom": 0.15, "mean_states_per_eV_per_atom_in_ranges_from_the_fermi_level": {"−1.5 to 0 eV": 1.52, "−0.3 to 0 eV": 0.99, "0 to 0.3 eV": 0.13, "0 to 1.5 eV": 0.061}, "shares_at_the_fermi_level_percent": {"Cl 3p": 91, "Fe 3d": 7, "the rest": 2}, "states_at_the_fermi_level_per_eV_per_atom_of_its_element": {"Fe 3d": 0.058, "Cl 3p": 0.18}}, "structure": {"cell": {"a": 12.709, "b": 6.363, "c": 9.111, "beta": 112.96}, "sites": [["Fr", "2a", 0, 0, 0], ["Fe", "4i", 0.2213, 0, 0.6837], ["Cl", "4i", 0.1553, 0, 0.425], ["Cl", "4i", 0.408, 0, 0.7934], ["Cl", "8j", 0.157, 0.2644, 0.7802]], "relaxed_in": "r²SCAN+U+rVV10 (U = 2.5 eV on Fe)", "starting_structure": "a guess, made by putting other elements into another crystal's structure, with its cell estimated from like compounds, by learned potentials and a fit to DFT's volumes"}, "ground_state": {"method": "r²SCAN+U+rVV10", "program": "our DFT code", "energy_above_hull_meV_per_atom": 107, "magnetic_order": "antiferromagnetic"}, "notes_on_the_results": {"notes": ["Within 1.5 eV of the Fermi level the density of states, per eV and atom and averaged over about 0.1 eV, is highest (2.48) at −0.50 eV. It stays above half of that from −0.88 to −0.18 eV. Within 1.5 eV of the Fermi level it is lowest (0.000) at the upper end of that range.", "The remaining notes are on the crystal's structure and ground state.", "The crystal's relaxation moved far from the starting structure.", "The electrons with a U may settle in several states, and this is the lowest that a search found in this cell.", "The ground state's Fermi level lies about 0.5 eV below a gap of about 2.0 eV, with 2 holes between them for every 22 atoms.", "The crystal comes out as a metal with its U, which suits insulators: a U favours moments, and an order of charges or orbitals that would open a gap can be missed."]}, "run_times": {"this_property": ["Our DFT code, r²SCAN+U+rVV10 single point with density of states (22 atoms, 108 k-points, 726-point k-mesh for the density of states, spin-polarised): 4.2 min on 16 vCPUs (Intel Xeon)."]}}